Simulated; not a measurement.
{"formula": "YAgTe2", "space_group": "P2_1/c", "property": "band gap", "method": {"name": "HSE06, without phonons or spin–orbit coupling, but for the values that name the coupling", "program": "dft", "known_error": "In our tests on 80 compounds of Cu or Ag, HSE06 missed the measured gap by 0.35 eV on average, and was usually too narrow."}, "notes": ["The change that spin–orbit coupling makes to the gap is from HSE06 made self-consistent with it."], "values": {"band_gap_eV": 1.06, "gap_type": "direct", "valence_top_at": "Γ", "conduction_bottom_at": "Γ", "least_direct_gap_eV": 1.06, "band_gap_with_spin_orbit_eV": 0.85, "least_direct_gap_with_spin_orbit_eV": 0.85}, "structure": {"cell": {"a": 9.191, "b": 6.198, "c": 8.689, "beta": 91.95}, "sites": [["Ag", "4e", 0.0939, 0.0438, 0.3773], ["Y", "4e", 0.3764, 0.7369, 0.3682], ["Te", "4e", 0.1482, 0.7016, 0.6091], ["Te", "4e", 0.3825, 0.2412, 0.3722]], "relaxed_in": "r²SCAN+rVV10", "starting_structure": "a calculated one from the Open Quantum Materials Database"}, "ground_state": {"method": "r²SCAN+rVV10", "program": "dft", "energy_above_hull_meV_per_atom": 56, "band_gap_eV": 0.71, "band_gap_with_spin_orbit_eV": 0.55, "magnetic_order": "none"}, "notes_on_the_results": {"notes": ["The remaining notes are on the crystal's structure and ground state.", "Another structure of this formula, one from the Materials Project in space group P-42_1m, lies 54 meV per atom below the crystal."]}, "run_times": {"this_property": ["HSE06 single point with band energies (16 atoms, 45 k-points, bands at 3 k-points): 23 s on 32 vCPUs (AMD EPYC).", "HSE06 single point (16 atoms, 45 k-points): 18 s on 32 vCPUs (AMD EPYC).", "HSE06 single point (16 atoms, 12 k-points): 13 s on 16 vCPUs (AMD EPYC).", "HSE06+SOC single point (16 atoms, 12 k-points): 2.3 min on 32 vCPUs (Intel Xeon).", "Together these used 98 vCPU-minutes."]}}